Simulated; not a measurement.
{"formula": "Fe2Co2NiIrAl2", "space_group": "P-4m2", "property": "electric field gradients and quadrupole couplings", "method": {"name": "r²SCAN", "program": "our DFT code", "known_error": "These runs use our DFT code's usual PAW data, as the ground state did."}, "notes": ["The gradients are for atoms at rest. Vzz is the tensor's principal value of largest size. A coupling is the size of eQVzz/h, for the isotope's tabulated quadrupole moment Q (Stone, IAEA, INDC(NDS)-0833, 2021). A site's number counts its element's sites in the structure's order.", "Spin–orbit coupling is left out, which can move the gradients at and beside Ir. In our tests it moved some heavy elements' by next to nothing, and Bi's in Bi₂Se₃ by over half.", "The gradients are those of the magnetic state, whose order, uneven filling of the orbitals or slight distortion can give a site a gradient or an asymmetry that the structure's symmetry forbids. Where it makes a site's atoms differ, the largest is given. An NQR line leaves out the hyperfine field of that order, which would split it.", "The remaining notes are on the crystal's structure and ground state.", "r²SCAN puts the magnetic metals Cr, Fe and Co too low in energy beside many of their compounds, so one that has been made can seem unstable, most of all where that element is among its competing phases.", "r²SCAN can give a metal moments that are too large, or that the real one lacks, and can choose the wrong order."], "caution": "Some of these results are doubtful; see the notes after them.", "structure": {"cell": {"a": 4.105, "c": 5.802}, "sites": [["Fe", "2g", 0, 0.5, 0.2416], ["Co", "1a", 0, 0, 0], ["Co", "1c", 0.5, 0.5, 0.5], ["Ni", "1b", 0.5, 0.5, 0], ["Ir", "1d", 0, 0, 0.5], ["Al", "2g", 0, 0.5, 0.7557]], "relaxed_in": "r²SCAN", "starting_structure": "a calculated one from the Open Quantum Materials Database"}, "values": {"sites": {"Fe": {"Vzz_1e21_V_per_m2": 2.25, "asymmetry": 0.9}, "Co1": {"Vzz_1e21_V_per_m2": -2.39, "asymmetry": 0.0, "isotope": "59Co", "quadrupole_coupling_size_MHz": 24.2, "highest_NQR_line_MHz": 5.2}, "Co2": {"Vzz_1e21_V_per_m2": 2.55, "asymmetry": 0.0, "isotope": "59Co", "quadrupole_coupling_size_MHz": 25.9, "highest_NQR_line_MHz": 5.54}, "Ni": {"Vzz_1e21_V_per_m2": 1.09, "asymmetry": 0.0, "isotope": "61Ni", "quadrupole_coupling_size_MHz": 4.29, "highest_NQR_line_MHz": 2.14}, "Ir": {"Vzz_1e21_V_per_m2": -3.53, "asymmetry": 0.0, "Vzz_axis": "along c", "isotope": "191Ir", "quadrupole_coupling_size_MHz": 69.6, "highest_NQR_line_MHz": 34.8}, "Al": {"Vzz_1e21_V_per_m2": 1.03, "asymmetry": 0.75, "isotope": "27Al", "quadrupole_coupling_size_MHz": 3.65, "highest_NQR_line_MHz": 1.01}}}, "ground_state": {"method": "r²SCAN", "program": "our DFT code", "energy_above_hull_meV_per_atom": 79, "magnetic_order": "ferromagnetic"}, "notes_on_the_results": {"notes": ["By Löwdin's projections in our DFT code, Ir's d orbitals hold 8.21 electrons, and dxy + dx²−y² − (dxz + dyz)/2 − dz² is 0.00, with z along the axis of Vzz. These counts move charge from anions to cations, so they compare only between sites with like neighbours, and to about 0.03 electron. A positive imbalance makes Vzz more positive, but uneven p orbitals, which aren't counted, often outweigh it.", "The gradient at Ir is less sure than the known error says.", "The gradient at Ni is less sure than the known error says. In our repeats of gradients over 0.3 × 10²¹ V/m² that passed our other checks, our DFT code's and VASP's sizes differed by over a quarter at 17 of 48 sites of Ni, against 4% of the sites of most other elements.", "At Fe, Co1, Co2, Ni and Al, a coarser mesh of k-points may change the gradient by up to a quarter, or by 0.04 × 10²¹ V/m² where it is small.", "Where the asymmetry is near 1, Vzz's sign and axis say little."]}, "run_times": {"this_property": ["Our DFT code, r²SCAN single point with electric field gradients (8 atoms, 3,920 k-points, spin-polarised): 81 s on 16 vCPUs (Intel Xeon).", "Our DFT code, r²SCAN single point with electric field gradients on a coarser k-mesh as a check (8 atoms, 1,936 k-points, spin-polarised): 75 s on 4 vCPUs (Intel Xeon).", "Our DFT code, r²SCAN single point (8 atoms, 864 k-points, spin-polarised): 3.9 min on 4 vCPUs (Intel Xeon).", "Together these used 42 vCPU-minutes."]}}